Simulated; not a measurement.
{"material": "amorphous Al₀.₇Zn₀.₃O₁.₃₅ on 4H-SiC", "family": "amorphous insulators on GaN and silicon carbide", "design": {"channel": "4H-SiC", "host": "Al", "guest": "Zn", "share": 0.3, "nitrogen": 0}, "what": "one periodic stack of amorphous Al₀.₇Zn₀.₃O₁.₃₅ and 4H-SiC(0001), with two interfaces", "formula": "Al36Zn15C120H24O81Si120", "method": "Quenched from the melt with the learned potential PET-MAD, and partly relaxed in r²SCAN with the channel's inner planes held. The barriers use this stack's line-up, HSE06 edges for the channel, and dielectric-dependent PBE0 edges for the vibrating glass. The channel is two mirrored halves, whose backs are capped with hydrogen and face each other across a gap.", "check_against_measurements": {"summary": "Barriers for holes were compared with 18 photoemission values from three groups, mostly of simple oxides on GaN. A change of insulator within one group's values was 0.63 eV off, against 1.03 eV for predicting no change, but among the metal oxides alone it was hardly better than predicting no change. Barriers for electrons failed the same check (1.6 eV off, no better than no change), and oxynitrides, the interface's own dipole and the other properties are unchecked.", "properties": {"barrier for holes": {"bar": "missed, with an error in a change of 0.63 eV, where 0.5 was allowed and predicting no change gives 1.03", "least_change_taken_as_resolved": "0.65 eV"}}, "failed": {"barrier for electrons": "an error in a change of 1.63 eV, against a bar of 0.50 and 1.60 for predicting no change"}}, "known_limit": "Against 12 measured cases on GaN and SiC, ten of this method's conduction edges were within about 0.8 eV, as often high as low. MgO's was about 3 eV too low, and that of an oxide of Al and Ti 1.5 eV too high. So a change in the barrier for electrons between insulators was no better than predicting none.", "caveats": ["By our own rule, a cell is partly crystallised if its cations' strongest Bragg peak is over half a perfect crystal's. Glassy ones have 0.15 to 0.4 of it, and some lie between.", "The hybrid's gaps of these glasses can miss those of real films by about 2 eV either way. Silica's is 9.9 eV against a measured 8.9 (Afanas'ev and Stesmans, 2000), and MgO's barriers on GaN are 2.3 eV for holes and 0.1 for electrons, against a measured 1.2 and 2.8 (Supardan and colleagues, 2019)."], "against_photoemission": "This very pair wasn't compared. In the check's Al₂O₃ on 4H-SiC, the insulator's conduction edge over the channel's valence edge is 0.82 eV below one group's measured value, and the barrier for holes is 0.71 eV above one group's measured value. This design may miss by another amount.", "quench_ps": 14.1, "partly_crystallised": false, "strongest_bragg_peak_of_the_cations": 0.232, "barriers_ev": {"electrons": -0.539, "holes": 3.45}, "r2scan_gap_at_one_k_point_ev": 2.202, "largest_force_left_ev_angstrom": 0.091, "structure_from_learned_potential": {"lattice_angstrom": [[9.228, 5.328, 0.0], [-9.228, 5.328, 0.0], [0.0, 0.0, 44.976]], "sites_fractional": [["Si", 0.003, 0.5043, 0.6092], ["Si", 0.1694, 0.8486, 0.6095], ["Si", 0.0045, 0.008, 0.6089], ["Si", 0.1674, 0.3368, 0.6084], ["Si", 0.3324, 0.6713, 0.6086], ["Si", 0.3413, 0.1776, 0.6075], ["Si", 0.5027, 0.5084, 0.6125], ["Si", 0.6641, 0.8385, 0.6102], ["Si", 0.5025, 0.011, 0.6095], ["Si", 0.6717, 0.3385, 0.6088], ["Si", 0.8411, 0.6724, 0.611], ["Si", 0.8358, 0.1736, 0.6097], ["C", 0.1668, 0.6752, 0.5965], ["C", 0.3364, 0.0079, 0.5944], ["C", 0.171, 0.1731, 0.5946], ["C", 0.3356, 0.5049, 0.5959], ["C", 0.4981, 0.8393, 0.5955], ["C", 0.5069, 0.3444, 0.5958], ["C", 0.6705, 0.672, 0.5974], ["C", 0.8347, 0.0052, 0.5966], ["C", 0.6701, 0.1717, 0.5948], ["C", 0.8375, 0.5047, 0.5956], ["C", 0.0016, 0.8403, 0.5953], ["C", 0.002, 0.3383, 0.5947], ["Si", 0.1665, 0.6683, 0.5537], ["Si", 0.3337, 0.0009, 0.553], ["Si", 0.1673, 0.1676, 0.553], ["Si", 0.3342, 0.5007, 0.5536], ["Si", 0.4995, 0.8343, 0.5535], ["Si", 0.5014, 0.3359, 0.5536], ["Si", 0.6672, 0.6672, 0.5545], ["Si", 0.8333, 0.0006, 0.5539], ["Si", 0.6672, 0.1672, 0.5532], ["Si", 0.8339, 0.5006, 0.5535], ["Si", 1.0, 0.8344, 0.5534], ["Si", 0.9999, 0.334, 0.5531], ["C", 0.1667, 0.5, 0.5394], ["C", 0.3333, 0.8333, 0.5394], ["C", 0.1667, 1.0, 0.5394], ["C", 0.3333, 0.3333, 0.5394], ["C", 0.5, 0.6667, 0.5394], ["C", 0.5, 0.1667, 0.5394], ["C", 0.6667, 0.5, 0.5394], ["C", 0.8333, 0.8333, 0.5394], ["C", 0.6667, 1.0, 0.5394], ["C", 0.8333, 0.3333, 0.5394], ["C", 0.0, 0.6667, 0.5394], ["C", 0.0, 0.1667, 0.5394], ["Si", 0.1667, 0.5, 0.4973], ["Si", 0.3333, 0.8333, 0.4973], ["Si", 0.1667, 1.0, 0.4973], ["Si", 0.3333, 0.3333, 0.4973], ["Si", 0.5, 0.6667, 0.4973], ["Si", 0.5, 0.1667, 0.4973], ["Si", 0.6667, 0.5, 0.4973], ["Si", 0.8333, 0.8333, 0.4973], ["Si", 0.6667, 1.0, 0.4973], ["Si", 0.8333, 0.3333, 0.4973], ["Si", 0.0, 0.6667, 0.4973], ["Si", 0.0, 0.1667, 0.4973], ["C", 0.1667, 0.6667, 0.4833], ["C", 0.3333, 0.0, 0.4833], ["C", 0.1667, 0.1667, 0.4833], ["C", 0.3333, 0.5, 0.4833], ["C", 0.5, 0.8333, 0.4833], ["C", 0.5, 0.3333, 0.4833], ["C", 0.6667, 0.6667, 0.4833], ["C", 0.8333, 0.0, 0.4833], ["C", 0.6667, 0.1667, 0.4833], ["C", 0.8333, 0.5, 0.4833], ["C", 0.0, 0.8333, 0.4833], ["C", 0.0, 0.3333, 0.4833], ["Si", 0.1667, 0.6667, 0.4413], ["Si", 0.3333, 0.0, 0.4413], ["Si", 0.1667, 0.1667, 0.4413], ["Si", 0.3333, 0.5, 0.4413], ["Si", 0.5, 0.8333, 0.4413], ["Si", 0.5, 0.3333, 0.4413], ["Si", 0.6667, 0.6667, 0.4413], ["Si", 0.8333, 0.0, 0.4413], ["Si", 0.6667, 0.1667, 0.4413], ["Si", 0.8333, 0.5, 0.4413], ["Si", 0.0, 0.8333, 0.4413], ["Si", 0.0, 0.3333, 0.4413], ["C", 1.0, 0.5, 0.4275], ["C", 0.1667, 0.8333, 0.4275], ["C", 0.0, 0.0, 0.4275], ["C", 0.1667, 0.3333, 0.4275], ["C", 0.3333, 0.6667, 0.4275], ["C", 0.3333, 0.1667, 0.4275], ["C", 0.5, 0.5, 0.4275], ["C", 0.6667, 0.8333, 0.4275], ["C", 0.5, 1.0, 0.4275], ["C", 0.6667, 0.3333, 0.4275], ["C", 0.8333, 0.6667, 0.4275], ["C", 0.8333, 0.1667, 0.4275], ["Si", 1.0, 0.5, 0.3854], ["Si", 0.1667, 0.8333, 0.3854], ["Si", 0.0, 0.0, 0.3854], ["Si", 0.1667, 0.3333, 0.3854], ["Si", 0.3333, 0.6667, 0.3854], ["Si", 0.3333, 0.1667, 0.3854], ["Si", 0.5, 0.5, 0.3854], ["Si", 0.6667, 0.8333, 0.3854], ["Si", 0.5, 1.0, 0.3854], ["Si", 0.6667, 0.3333, 0.3854], ["Si", 0.8333, 0.6667, 0.3854], ["Si", 0.8333, 0.1667, 0.3854], ["C", 0.1667, 0.6667, 0.3714], ["C", 0.3333, 0.0, 0.3714], ["C", 0.1667, 0.1667, 0.3714], ["C", 0.3333, 0.5, 0.3714], ["C", 0.5, 0.8333, 0.3714], ["C", 0.5, 0.3333, 0.3714], ["C", 0.6667, 0.6667, 0.3714], ["C", 0.8333, 0.0, 0.3714], ["C", 0.6667, 0.1667, 0.3714], ["C", 0.8333, 0.5, 0.3714], ["C", 0.0, 0.8333, 0.3714], ["C", 0.0, 0.3333, 0.3714], ["H", 0.1667, 0.6667, 0.3476], ["H", 0.3333, 0.0, 0.3476], ["H", 0.1667, 0.1667, 0.3476], ["H", 0.3333, 0.5, 0.3476], ["H", 0.5, 0.8333, 0.3476], ["H", 0.5, 0.3333, 0.3476], ["H", 0.6667, 0.6667, 0.3476], ["H", 0.8333, 0.0, 0.3476], ["H", 0.6667, 0.1667, 0.3476], ["H", 0.8333, 0.5, 0.3476], ["H", 0.0, 0.8333, 0.3476], ["H", 0.0, 0.3333, 0.3476], ["Si", 0.9978, 0.4963, 0.0028], ["Si", 0.1578, 0.825, 0.9987], ["Si", 0.0007, 0.9961, 0.9973], ["Si", 0.1648, 0.3333, 0.9989], ["Si", 0.3332, 0.6677, 0.0009], ["Si", 0.3347, 0.1745, 0.9967], ["Si", 0.4996, 0.5022, 0.0003], ["Si", 0.6668, 0.8392, 0.9993], ["Si", 0.4999, 0.0036, 0.9994], ["Si", 0.6698, 0.3392, 0.0003], ["Si", 0.8332, 0.6696, 0.0018], ["Si", 0.8328, 0.1665, 0.0004], ["C", 0.1663, 0.6663, 0.0145], ["C", 0.3287, 0.0003, 0.0105], ["C", 0.1661, 0.1669, 0.0119], ["C", 0.3312, 0.4997, 0.0137], ["C", 0.4984, 0.8357, 0.0139], ["C", 0.4999, 0.3348, 0.0138], ["C", 0.665, 0.6699, 0.0137], ["C", 0.8362, 0.0012, 0.0133], ["C", 0.6667, 0.1688, 0.0139], ["C", 0.834, 0.5027, 0.0151], ["C", 0.0007, 0.8343, 0.0145], ["C", 0.999, 0.3302, 0.0147], ["Si", 0.1668, 0.6673, 0.0563], ["Si", 0.3322, 0.0003, 0.0547], ["Si", 0.1666, 0.1665, 0.0549], ["Si", 0.3327, 0.4996, 0.0559], ["Si", 0.4999, 0.8339, 0.0559], ["Si", 0.4995, 0.3331, 0.0557], ["Si", 0.6662, 0.6674, 0.0558], ["Si", 0.8344, 0.0001, 0.0555], ["Si", 0.6666, 0.1669, 0.0559], ["Si", 0.8331, 0.5003, 0.0565], ["Si", 0.0006, 0.834, 0.056], ["Si", 0.9999, 0.3321, 0.0564], ["C", 0.1667, 0.5, 0.0699], ["C", 0.3333, 0.8333, 0.0699], ["C", 0.1667, 1.0, 0.0699], ["C", 0.3333, 0.3333, 0.0699], ["C", 0.5, 0.6667, 0.0699], ["C", 0.5, 0.1667, 0.0699], ["C", 0.6667, 0.5, 0.0699], ["C", 0.8333, 0.8333, 0.0699], ["C", 0.6667, 1.0, 0.0699], ["C", 0.8333, 0.3333, 0.0699], ["C", 0.0, 0.6667, 0.0699], ["C", 0.0, 0.1667, 0.0699], ["Si", 0.1667, 0.5, 0.112], ["Si", 0.3333, 0.8333, 0.112], ["Si", 0.1667, 1.0, 0.112], ["Si", 0.3333, 0.3333, 0.112], ["Si", 0.5, 0.6667, 0.112], ["Si", 0.5, 0.1667, 0.112], ["Si", 0.6667, 0.5, 0.112], ["Si", 0.8333, 0.8333, 0.112], ["Si", 0.6667, 1.0, 0.112], ["Si", 0.8333, 0.3333, 0.112], ["Si", 0.0, 0.6667, 0.112], ["Si", 0.0, 0.1667, 0.112], ["C", 0.1667, 0.6667, 0.126], ["C", 0.3333, 0.0, 0.126], ["C", 0.1667, 0.1667, 0.126], ["C", 0.3333, 0.5, 0.126], ["C", 0.5, 0.8333, 0.126], ["C", 0.5, 0.3333, 0.126], ["C", 0.6667, 0.6667, 0.126], ["C", 0.8333, 0.0, 0.126], ["C", 0.6667, 0.1667, 0.126], ["C", 0.8333, 0.5, 0.126], ["C", 0.0, 0.8333, 0.126], ["C", 0.0, 0.3333, 0.126], ["Si", 0.1667, 0.6667, 0.168], ["Si", 0.3333, 0.0, 0.168], ["Si", 0.1667, 0.1667, 0.168], ["Si", 0.3333, 0.5, 0.168], ["Si", 0.5, 0.8333, 0.168], ["Si", 0.5, 0.3333, 0.168], ["Si", 0.6667, 0.6667, 0.168], ["Si", 0.8333, 0.0, 0.168], ["Si", 0.6667, 0.1667, 0.168], ["Si", 0.8333, 0.5, 0.168], ["Si", 0.0, 0.8333, 0.168], ["Si", 0.0, 0.3333, 0.168], ["C", 1.0, 0.5, 0.1818], ["C", 0.1667, 0.8333, 0.1818], ["C", 0.0, 0.0, 0.1818], ["C", 0.1667, 0.3333, 0.1818], ["C", 0.3333, 0.6667, 0.1818], ["C", 0.3333, 0.1667, 0.1818], ["C", 0.5, 0.5, 0.1818], ["C", 0.6667, 0.8333, 0.1818], ["C", 0.5, 1.0, 0.1818], ["C", 0.6667, 0.3333, 0.1818], ["C", 0.8333, 0.6667, 0.1818], ["C", 0.8333, 0.1667, 0.1818], ["Si", 1.0, 0.5, 0.2239], ["Si", 0.1667, 0.8333, 0.2239], ["Si", 0.0, 0.0, 0.2239], ["Si", 0.1667, 0.3333, 0.2239], ["Si", 0.3333, 0.6667, 0.2239], ["Si", 0.3333, 0.1667, 0.2239], ["Si", 0.5, 0.5, 0.2239], ["Si", 0.6667, 0.8333, 0.2239], ["Si", 0.5, 1.0, 0.2239], ["Si", 0.6667, 0.3333, 0.2239], ["Si", 0.8333, 0.6667, 0.2239], ["Si", 0.8333, 0.1667, 0.2239], ["C", 0.1667, 0.6667, 0.2379], ["C", 0.3333, 0.0, 0.2379], ["C", 0.1667, 0.1667, 0.2379], ["C", 0.3333, 0.5, 0.2379], ["C", 0.5, 0.8333, 0.2379], ["C", 0.5, 0.3333, 0.2379], ["C", 0.6667, 0.6667, 0.2379], ["C", 0.8333, 0.0, 0.2379], ["C", 0.6667, 0.1667, 0.2379], ["C", 0.8333, 0.5, 0.2379], ["C", 0.0, 0.8333, 0.2379], ["C", 0.0, 0.3333, 0.2379], ["H", 0.1667, 0.6667, 0.2617], ["H", 0.3333, 0.0, 0.2617], ["H", 0.1667, 0.1667, 0.2617], ["H", 0.3333, 0.5, 0.2617], ["H", 0.5, 0.8333, 0.2617], ["H", 0.5, 0.3333, 0.2617], ["H", 0.6667, 0.6667, 0.2617], ["H", 0.8333, 0.0, 0.2617], ["H", 0.6667, 0.1667, 0.2617], ["H", 0.8333, 0.5, 0.2617], ["H", 0.0, 0.8333, 0.2617], ["H", 0.0, 0.3333, 0.2617], ["O", 0.6639, 0.7808, 0.8424], ["Al", 0.8936, 0.7302, 0.7422], ["Al", 0.5037, 0.5025, 0.6898], ["O", 0.3194, 0.6577, 0.6459], ["Al", 0.8769, 0.4521, 0.7859], ["Al", 0.9802, 0.8154, 0.9411], ["O", 0.3423, 0.9183, 0.752], ["O", 0.0979, 0.9486, 0.7993], ["O", 0.8612, 0.3911, 0.7491], ["Al", 0.148, 0.632, 0.9456], ["Zn", 0.327, 0.871, 0.6711], ["O", 0.1811, 0.2474, 0.8033], ["O", 0.6622, 0.8631, 0.9639], ["O", 0.5006, 0.0345, 0.6454], ["O", 0.2255, 0.1018, 0.8529], ["O", 0.053, 0.6564, 0.8758], ["O", 0.136, 0.7065, 0.693], ["Zn", 0.9816, 0.2455, 0.8079], ["O", 0.2441, 0.2857, 0.9057], ["Al", 0.7951, 0.1864, 0.8888], ["Al", 0.4207, 0.7142, 0.9285], ["O", 0.6477, 0.665, 0.7885], ["Al", 0.0397, 0.7703, 0.8134], ["Al", 0.1983, 0.0517, 0.6652], ["O", 0.1219, 0.7802, 0.9618], ["O", 0.5694, 0.2439, 0.7487], ["O", 0.847, 0.1889, 0.6464], ["Zn", 0.1711, 0.0939, 0.8977], ["Zn", 0.5237, 0.9665, 0.8848], ["O", 0.0727, 0.4787, 0.919], ["Zn", 0.5333, 0.4027, 0.8768], ["O", 0.0085, 0.4312, 0.8055], ["O", 0.5276, 0.374, 0.9177], ["O", 0.3874, 0.5473, 0.9147], ["Al", 0.757, 0.9684, 0.8364], ["O", 0.7366, 0.5466, 0.7427], ["Al", 0.9991, 0.3121, 0.9417], ["O", 0.161, 0.3345, 0.9617], ["O", 0.5168, 0.0194, 0.9629], ["O", 0.6822, 0.3571, 0.9644], ["Al", 0.3059, 0.5228, 0.7303], ["O", 0.0303, 0.0313, 0.6452], ["Zn", 0.3326, 0.2048, 0.7153], ["Zn", 0.5325, 0.055, 0.736], ["Al", 0.1039, 0.0786, 0.825], ["O", 0.0075, 0.3332, 0.6892], ["O", 0.4953, 0.5041, 0.964], ["Al", 0.3666, 0.3706, 0.9379], ["O", 0.4948, 0.5183, 0.6488], ["O", 0.4613, 0.5083, 0.7344], ["O", 0.3475, 0.0562, 0.6905], ["O", 0.855, 0.354, 0.8689], ["O", 0.948, 0.1325, 0.7687], ["O", 0.1686, 0.3587, 0.7441], ["O", 0.4135, 0.4546, 0.8554], ["Al", 0.1379, 0.208, 0.7642], ["Al", 0.7969, 0.8384, 0.7021], ["O", 0.3931, 0.0869, 0.8025], ["O", 0.6208, 0.6949, 0.6929], ["Al", 0.3764, 0.084, 0.8429], ["O", 0.5683, 0.8696, 0.9145], ["O", 0.354, 0.1851, 0.644], ["O", 0.1528, 0.3329, 0.645], ["Al", 0.009, 0.1636, 0.6718], ["O", 0.3489, 0.2038, 0.96], ["Al", 0.7136, 0.3781, 0.7226], ["O", 0.1748, 0.881, 0.6459], ["O", 0.8377, 0.6789, 0.9658], ["O", 0.6506, 0.1393, 0.914], ["Al", 0.2933, 0.4429, 0.8834], ["Zn", 0.5359, 0.2062, 0.9396], ["O", 0.8945, 0.6227, 0.7951], ["Zn", 0.6706, 0.0165, 0.6906], ["O", 0.0073, 0.484, 0.9669], ["Al", 0.2327, 0.9801, 0.7715], ["O", 0.7018, 0.0625, 0.8594], ["Al", 0.0338, 0.4826, 0.8821], ["O", 0.5384, 0.2366, 0.8549], ["Al", 0.1661, 0.4832, 0.6663], ["Al", 0.5696, 0.7464, 0.8084], ["O", 0.2366, 0.1271, 0.7527], ["Al", 0.5385, 0.2501, 0.7869], ["Al", 0.7198, 0.353, 0.8454], ["O", 0.9436, 0.0795, 0.8333], ["O", 0.915, 0.7655, 0.7025], ["Zn", 0.3238, 0.7588, 0.7808], ["O", 0.6775, 0.3274, 0.6453], ["O", 0.0095, 0.4947, 0.6467], ["O", 0.6779, 0.009, 0.7372], ["O", 0.637, 0.8381, 0.6454], ["O", 0.2559, 0.6456, 0.7438], ["O", 0.6714, 0.2081, 0.694], ["O", 0.3482, 0.9378, 0.8667], ["Al", 0.9537, 0.655, 0.6786], ["O", 0.8527, 0.6898, 0.9122], ["O", 0.3825, 0.6417, 0.8051], ["Al", 0.5834, 0.5275, 0.762], ["O", 0.1575, 0.1554, 0.6908], ["O", 0.9491, 0.7932, 0.8445], ["O", 0.9367, 0.2026, 0.909], ["O", 0.8346, 0.1693, 0.963], ["O", 0.171, 0.475, 0.8623], ["O", 0.0799, 0.798, 0.7512], ["Al", 0.516, 0.1948, 0.6687], ["Al", 0.2051, 0.8217, 0.8909], ["O", 0.6826, 0.9348, 0.7977], ["O", 0.5244, 0.3483, 0.6956], ["Zn", 0.9794, 0.3274, 0.7321], ["O", 0.7129, 0.3272, 0.8061], ["O", 0.117, 0.9053, 0.9087], ["O", 0.8181, 0.8484, 0.7438], ["O", 0.7403, 0.524, 0.8568], ["O", 0.8525, 0.0144, 0.6901], ["O", 0.4928, 0.3861, 0.7884], ["O", 0.2743, 0.7467, 0.9158], ["O", 0.4714, 0.8485, 0.6919], ["Zn", 0.7523, 0.6599, 0.8241], ["Al", 0.8944, 0.6767, 0.8758], ["Zn", 0.3681, 0.4132, 0.8153], ["Al", 0.6618, 0.0099, 0.9432], ["Al", 0.7783, 0.975, 0.7619], ["Al", 0.2007, 0.764, 0.7291], ["O", 0.1948, 0.7548, 0.8123], ["O", 0.3251, 0.5291, 0.6909], ["Zn", 0.1883, 0.5761, 0.8254], ["Zn", 0.6901, 0.5293, 0.9408], ["Al", 0.4926, 0.7231, 0.6697], ["O", 0.8689, 0.6715, 0.6462], ["Al", 0.8367, 0.3341, 0.669], ["O", 0.0048, 0.9717, 0.9614], ["O", 0.3203, 0.6675, 0.9637], ["O", 0.845, 0.4765, 0.6929]]}, "structure_after_r2scan": {"lattice_angstrom": [[9.228, 5.328, 0.0], [-9.228, 5.328, 0.0], [0.0, 0.0, 44.976]], "sites_fractional": [["Si", 0.001, 0.4997, 0.6092], ["Si", 0.1679, 0.8434, 0.6093], ["Si", 0.0033, 0.0036, 0.6088], ["Si", 0.1659, 0.3325, 0.6084], ["Si", 0.3309, 0.6666, 0.6088], ["Si", 0.3395, 0.1727, 0.6076], ["Si", 0.5011, 0.5038, 0.6122], ["Si", 0.6631, 0.8341, 0.6105], ["Si", 0.5012, 0.0062, 0.6093], ["Si", 0.6702, 0.3339, 0.6088], ["Si", 0.8393, 0.6677, 0.6109], ["Si", 0.8344, 0.1686, 0.6094], ["C", 0.1657, 0.6711, 0.5967], ["C", 0.3351, 0.0038, 0.5943], ["C", 0.1699, 0.1695, 0.5947], ["C", 0.3342, 0.5011, 0.5959], ["C", 0.4973, 0.8352, 0.5958], ["C", 0.5052, 0.34, 0.596], ["C", 0.6694, 0.6684, 0.5975], ["C", 0.8334, 0.0008, 0.5967], ["C", 0.6689, 0.1678, 0.5948], ["C", 0.8357, 0.5005, 0.5956], ["C", 0.0002, 0.8362, 0.5953], ["C", 0.0008, 0.3345, 0.5947], ["Si", 0.1663, 0.6676, 0.5537], ["Si", 0.3335, 0.0002, 0.553], ["Si", 0.1673, 0.1671, 0.553], ["Si", 0.3339, 0.5, 0.5536], ["Si", 0.4992, 0.8336, 0.5536], ["Si", 0.5013, 0.3353, 0.5536], ["Si", 0.6671, 0.6666, 0.5545], ["Si", 0.833, 0.9997, 0.5539], ["Si", 0.6671, 0.1666, 0.5532], ["Si", 0.8336, 0.4998, 0.5535], ["Si", 0.9997, 0.8337, 0.5534], ["Si", 0.9997, 0.3334, 0.5531], ["C", 0.1667, 0.5, 0.5394], ["C", 0.3333, 0.8333, 0.5394], ["C", 0.1667, 1.0, 0.5394], ["C", 0.3333, 0.3333, 0.5394], ["C", 0.5, 0.6667, 0.5394], ["C", 0.5, 0.1667, 0.5394], ["C", 0.6667, 0.5, 0.5394], ["C", 0.8333, 0.8333, 0.5394], ["C", 0.6667, 1.0, 0.5394], ["C", 0.8333, 0.3333, 0.5394], ["C", 0.0, 0.6667, 0.5394], ["C", 0.0, 0.1667, 0.5394], ["Si", 0.1667, 0.5, 0.4973], ["Si", 0.3333, 0.8333, 0.4973], ["Si", 0.1667, 1.0, 0.4973], ["Si", 0.3333, 0.3333, 0.4973], ["Si", 0.5, 0.6667, 0.4973], ["Si", 0.5, 0.1667, 0.4973], ["Si", 0.6667, 0.5, 0.4973], ["Si", 0.8333, 0.8333, 0.4973], ["Si", 0.6667, 1.0, 0.4973], ["Si", 0.8333, 0.3333, 0.4973], ["Si", 0.0, 0.6667, 0.4973], ["Si", 0.0, 0.1667, 0.4973], ["C", 0.1667, 0.6667, 0.4833], ["C", 0.3333, 0.0, 0.4833], ["C", 0.1667, 0.1667, 0.4833], ["C", 0.3333, 0.5, 0.4833], ["C", 0.5, 0.8333, 0.4833], ["C", 0.5, 0.3333, 0.4833], ["C", 0.6667, 0.6667, 0.4833], ["C", 0.8333, 0.0, 0.4833], ["C", 0.6667, 0.1667, 0.4833], ["C", 0.8333, 0.5, 0.4833], ["C", 0.0, 0.8333, 0.4833], ["C", 0.0, 0.3333, 0.4833], ["Si", 0.1667, 0.6667, 0.4413], ["Si", 0.3333, 0.0, 0.4413], ["Si", 0.1667, 0.1667, 0.4413], ["Si", 0.3333, 0.5, 0.4413], ["Si", 0.5, 0.8333, 0.4413], ["Si", 0.5, 0.3333, 0.4413], ["Si", 0.6667, 0.6667, 0.4413], ["Si", 0.8333, 0.0, 0.4413], ["Si", 0.6667, 0.1667, 0.4413], ["Si", 0.8333, 0.5, 0.4413], ["Si", 0.0, 0.8333, 0.4413], ["Si", 0.0, 0.3333, 0.4413], ["C", 1.0, 0.5, 0.4275], ["C", 0.1667, 0.8333, 0.4275], ["C", 0.0, 0.0, 0.4275], ["C", 0.1667, 0.3333, 0.4275], ["C", 0.3333, 0.6667, 0.4275], ["C", 0.3333, 0.1667, 0.4275], ["C", 0.5, 0.5, 0.4275], ["C", 0.6667, 0.8333, 0.4275], ["C", 0.5, 1.0, 0.4275], ["C", 0.6667, 0.3333, 0.4275], ["C", 0.8333, 0.6667, 0.4275], ["C", 0.8333, 0.1667, 0.4275], ["Si", 1.0, 0.5, 0.3854], ["Si", 0.1667, 0.8333, 0.3854], ["Si", 0.0, 0.0, 0.3854], ["Si", 0.1667, 0.3333, 0.3854], ["Si", 0.3333, 0.6667, 0.3854], ["Si", 0.3333, 0.1667, 0.3854], ["Si", 0.5, 0.5, 0.3854], ["Si", 0.6667, 0.8333, 0.3854], ["Si", 0.5, 1.0, 0.3854], ["Si", 0.6667, 0.3333, 0.3854], ["Si", 0.8333, 0.6667, 0.3854], ["Si", 0.8333, 0.1667, 0.3854], ["C", 0.1667, 0.6667, 0.3714], ["C", 0.3333, 0.0, 0.3714], ["C", 0.1667, 0.1667, 0.3714], ["C", 0.3333, 0.5, 0.3714], ["C", 0.5, 0.8333, 0.3714], ["C", 0.5, 0.3333, 0.3714], ["C", 0.6667, 0.6667, 0.3714], ["C", 0.8333, 0.0, 0.3714], ["C", 0.6667, 0.1667, 0.3714], ["C", 0.8333, 0.5, 0.3714], ["C", 0.0, 0.8333, 0.3714], ["C", 0.0, 0.3333, 0.3714], ["H", 0.1667, 0.6667, 0.3476], ["H", 0.3333, 0.0, 0.3476], ["H", 0.1667, 0.1667, 0.3476], ["H", 0.3333, 0.5, 0.3476], ["H", 0.5, 0.8333, 0.3476], ["H", 0.5, 0.3333, 0.3476], ["H", 0.6667, 0.6667, 0.3476], ["H", 0.8333, 0.0, 0.3476], ["H", 0.6667, 0.1667, 0.3476], ["H", 0.8333, 0.5, 0.3476], ["H", 0.0, 0.8333, 0.3476], ["H", 0.0, 0.3333, 0.3476], ["Si", 0.9963, 0.4926, 0.0029], ["Si", 0.1569, 0.8209, 0.9988], ["Si", 0.9993, 0.9915, 0.9972], ["Si", 0.1631, 0.3289, 0.999], ["Si", 0.3318, 0.6634, 0.0009], ["Si", 0.3333, 0.1697, 0.9972], ["Si", 0.4982, 0.498, 0.0001], ["Si", 0.6662, 0.8352, 0.9997], ["Si", 0.4987, 0.9995, 0.9996], ["Si", 0.6687, 0.3352, 0.0004], ["Si", 0.8315, 0.6653, 0.0019], ["Si", 0.8315, 0.1627, 0.0004], ["C", 0.1655, 0.6628, 0.0145], ["C", 0.3277, 0.9964, 0.0106], ["C", 0.1646, 0.1629, 0.0119], ["C", 0.3302, 0.4961, 0.0135], ["C", 0.4972, 0.8319, 0.0138], ["C", 0.499, 0.3315, 0.0139], ["C", 0.6636, 0.666, 0.0137], ["C", 0.8357, 0.998, 0.0133], ["C", 0.6655, 0.1652, 0.0139], ["C", 0.8329, 0.4993, 0.0151], ["C", 0.9995, 0.8303, 0.0144], ["C", 0.9977, 0.3268, 0.0148], ["Si", 0.1667, 0.6667, 0.0563], ["Si", 0.3318, 0.9994, 0.0548], ["Si", 0.1661, 0.1657, 0.0549], ["Si", 0.3325, 0.4989, 0.0558], ["Si", 0.4995, 0.8331, 0.0558], ["Si", 0.4995, 0.3327, 0.0557], ["Si", 0.6658, 0.6667, 0.0558], ["Si", 0.8345, 0.9997, 0.0555], ["Si", 0.6665, 0.1664, 0.0559], ["Si", 0.8329, 0.4998, 0.0565], ["Si", 0.0004, 0.8333, 0.056], ["Si", 0.9996, 0.3313, 0.0563], ["C", 0.1667, 0.5, 0.0699], ["C", 0.3333, 0.8333, 0.0699], ["C", 0.1667, 1.0, 0.0699], ["C", 0.3333, 0.3333, 0.0699], ["C", 0.5, 0.6667, 0.0699], ["C", 0.5, 0.1667, 0.0699], ["C", 0.6667, 0.5, 0.0699], ["C", 0.8333, 0.8333, 0.0699], ["C", 0.6667, 1.0, 0.0699], ["C", 0.8333, 0.3333, 0.0699], ["C", 0.0, 0.6667, 0.0699], ["C", 0.0, 0.1667, 0.0699], ["Si", 0.1667, 0.5, 0.112], ["Si", 0.3333, 0.8333, 0.112], ["Si", 0.1667, 1.0, 0.112], ["Si", 0.3333, 0.3333, 0.112], ["Si", 0.5, 0.6667, 0.112], ["Si", 0.5, 0.1667, 0.112], ["Si", 0.6667, 0.5, 0.112], ["Si", 0.8333, 0.8333, 0.112], ["Si", 0.6667, 1.0, 0.112], ["Si", 0.8333, 0.3333, 0.112], ["Si", 0.0, 0.6667, 0.112], ["Si", 0.0, 0.1667, 0.112], ["C", 0.1667, 0.6667, 0.126], ["C", 0.3333, 0.0, 0.126], ["C", 0.1667, 0.1667, 0.126], ["C", 0.3333, 0.5, 0.126], ["C", 0.5, 0.8333, 0.126], ["C", 0.5, 0.3333, 0.126], ["C", 0.6667, 0.6667, 0.126], ["C", 0.8333, 0.0, 0.126], ["C", 0.6667, 0.1667, 0.126], ["C", 0.8333, 0.5, 0.126], ["C", 0.0, 0.8333, 0.126], ["C", 0.0, 0.3333, 0.126], ["Si", 0.1667, 0.6667, 0.168], ["Si", 0.3333, 0.0, 0.168], ["Si", 0.1667, 0.1667, 0.168], ["Si", 0.3333, 0.5, 0.168], ["Si", 0.5, 0.8333, 0.168], ["Si", 0.5, 0.3333, 0.168], ["Si", 0.6667, 0.6667, 0.168], ["Si", 0.8333, 0.0, 0.168], ["Si", 0.6667, 0.1667, 0.168], ["Si", 0.8333, 0.5, 0.168], ["Si", 0.0, 0.8333, 0.168], ["Si", 0.0, 0.3333, 0.168], ["C", 1.0, 0.5, 0.1818], ["C", 0.1667, 0.8333, 0.1818], ["C", 0.0, 0.0, 0.1818], ["C", 0.1667, 0.3333, 0.1818], ["C", 0.3333, 0.6667, 0.1818], ["C", 0.3333, 0.1667, 0.1818], ["C", 0.5, 0.5, 0.1818], ["C", 0.6667, 0.8333, 0.1818], ["C", 0.5, 1.0, 0.1818], ["C", 0.6667, 0.3333, 0.1818], ["C", 0.8333, 0.6667, 0.1818], ["C", 0.8333, 0.1667, 0.1818], ["Si", 1.0, 0.5, 0.2239], ["Si", 0.1667, 0.8333, 0.2239], ["Si", 0.0, 0.0, 0.2239], ["Si", 0.1667, 0.3333, 0.2239], ["Si", 0.3333, 0.6667, 0.2239], ["Si", 0.3333, 0.1667, 0.2239], ["Si", 0.5, 0.5, 0.2239], ["Si", 0.6667, 0.8333, 0.2239], ["Si", 0.5, 1.0, 0.2239], ["Si", 0.6667, 0.3333, 0.2239], ["Si", 0.8333, 0.6667, 0.2239], ["Si", 0.8333, 0.1667, 0.2239], ["C", 0.1667, 0.6667, 0.2379], ["C", 0.3333, 0.0, 0.2379], ["C", 0.1667, 0.1667, 0.2379], ["C", 0.3333, 0.5, 0.2379], ["C", 0.5, 0.8333, 0.2379], ["C", 0.5, 0.3333, 0.2379], ["C", 0.6667, 0.6667, 0.2379], ["C", 0.8333, 0.0, 0.2379], ["C", 0.6667, 0.1667, 0.2379], ["C", 0.8333, 0.5, 0.2379], ["C", 0.0, 0.8333, 0.2379], ["C", 0.0, 0.3333, 0.2379], ["H", 0.1667, 0.6667, 0.2617], ["H", 0.3333, 0.0, 0.2617], ["H", 0.1667, 0.1667, 0.2617], ["H", 0.3333, 0.5, 0.2617], ["H", 0.5, 0.8333, 0.2617], ["H", 0.5, 0.3333, 0.2617], ["H", 0.6667, 0.6667, 0.2617], ["H", 0.8333, 0.0, 0.2617], ["H", 0.6667, 0.1667, 0.2617], ["H", 0.8333, 0.5, 0.2617], ["H", 0.0, 0.8333, 0.2617], ["H", 0.0, 0.3333, 0.2617], ["O", 0.6503, 0.7532, 0.8424], ["Al", 0.8794, 0.7069, 0.7408], ["Al", 0.4963, 0.4878, 0.6893], ["O", 0.3169, 0.6504, 0.6462], ["Al", 0.8668, 0.4221, 0.7861], ["Al", 0.9775, 0.8059, 0.9415], ["O", 0.3255, 0.8893, 0.7513], ["O", 0.0865, 0.9187, 0.7992], ["O", 0.8498, 0.3637, 0.7491], ["Al", 0.1428, 0.622, 0.9457], ["Zn", 0.323, 0.8584, 0.6706], ["O", 0.1681, 0.2146, 0.8032], ["O", 0.6627, 0.8572, 0.9642], ["O", 0.4981, 0.0261, 0.6454], ["O", 0.2163, 0.0774, 0.8525], ["O", 0.0437, 0.6367, 0.8752], ["O", 0.1296, 0.6904, 0.6924], ["Zn", 0.9717, 0.2167, 0.8082], ["O", 0.2426, 0.2694, 0.9057], ["Al", 0.7916, 0.1671, 0.8884], ["Al", 0.4129, 0.698, 0.9282], ["O", 0.6351, 0.6369, 0.7886], ["Al", 0.0276, 0.7408, 0.8137], ["Al", 0.1967, 0.0422, 0.665], ["O", 0.1198, 0.7731, 0.9618], ["O", 0.5568, 0.2163, 0.7472], ["O", 0.8446, 0.1801, 0.6463], ["Zn", 0.1666, 0.078, 0.8975], ["Zn", 0.5165, 0.9506, 0.8852], ["O", 0.0634, 0.4659, 0.9191], ["Zn", 0.5256, 0.379, 0.8769], ["O", 0.0001, 0.4016, 0.8051], ["O", 0.5242, 0.3602, 0.918], ["O", 0.3805, 0.5322, 0.914], ["Al", 0.7441, 0.9408, 0.8365], ["O", 0.7275, 0.5229, 0.7429], ["Al", 0.9955, 0.3008, 0.9417], ["O", 0.1575, 0.3266, 0.9617], ["O", 0.5146, 0.0126, 0.963], ["O", 0.6806, 0.3503, 0.9644], ["Al", 0.2941, 0.4969, 0.7302], ["O", 0.0291, 0.025, 0.6451], ["Zn", 0.3297, 0.1891, 0.7161], ["Zn", 0.5123, 0.0235, 0.7326], ["Al", 0.0889, 0.0452, 0.8252], ["O", 0.0034, 0.3212, 0.6893], ["O", 0.4923, 0.4961, 0.9637], ["Al", 0.3639, 0.3574, 0.9382], ["O", 0.4912, 0.5121, 0.6487], ["O", 0.4516, 0.4863, 0.7344], ["O", 0.3462, 0.0445, 0.6904], ["O", 0.849, 0.333, 0.868], ["O", 0.9362, 0.1062, 0.7688], ["O", 0.1588, 0.3317, 0.7441], ["O", 0.405, 0.4298, 0.8548], ["Al", 0.1251, 0.1792, 0.7639], ["Al", 0.7906, 0.8239, 0.7016], ["O", 0.3822, 0.0601, 0.8018], ["O", 0.6133, 0.6806, 0.6933], ["Al", 0.3675, 0.0602, 0.8423], ["O", 0.561, 0.8548, 0.9152], ["O", 0.3517, 0.1769, 0.6442], ["O", 0.1504, 0.3261, 0.645], ["Al", 0.008, 0.154, 0.6717], ["O", 0.3466, 0.1954, 0.9605], ["Al", 0.7067, 0.3553, 0.7222], ["O", 0.1731, 0.8733, 0.6459], ["O", 0.8347, 0.6722, 0.9658], ["O", 0.6486, 0.1249, 0.9137], ["Al", 0.2884, 0.4247, 0.8831], ["Zn", 0.5345, 0.1957, 0.9404], ["O", 0.8809, 0.5869, 0.7981], ["Zn", 0.6693, 0.0053, 0.6901], ["O", 0.0051, 0.4782, 0.9671], ["Al", 0.2211, 0.9534, 0.7715], ["O", 0.695, 0.0388, 0.8599], ["Al", 0.026, 0.4632, 0.8819], ["O", 0.5289, 0.2132, 0.8545], ["Al", 0.1618, 0.4744, 0.6665], ["Al", 0.5575, 0.7194, 0.8083], ["O", 0.2231, 0.0979, 0.7523], ["Al", 0.5295, 0.2199, 0.7856], ["Al", 0.7106, 0.3288, 0.8449], ["O", 0.9311, 0.0502, 0.8334], ["O", 0.906, 0.748, 0.7019], ["Zn", 0.3115, 0.7329, 0.78], ["O", 0.6751, 0.3195, 0.6453], ["O", 0.0048, 0.4869, 0.6469], ["O", 0.6667, 0.99, 0.7372], ["O", 0.6358, 0.8298, 0.6459], ["O", 0.2385, 0.6158, 0.7434], ["O", 0.669, 0.1957, 0.6935], ["O", 0.3412, 0.9163, 0.8663], ["Al", 0.9475, 0.6392, 0.6778], ["O", 0.8485, 0.6758, 0.9122], ["O", 0.3717, 0.62, 0.8041], ["Al", 0.5727, 0.501, 0.7619], ["O", 0.1558, 0.1443, 0.691], ["O", 0.9374, 0.7713, 0.8443], ["O", 0.9367, 0.1913, 0.9086], ["O", 0.8325, 0.1631, 0.9629], ["O", 0.1643, 0.4556, 0.8625], ["O", 0.0605, 0.7644, 0.7516], ["Al", 0.513, 0.1848, 0.6682], ["Al", 0.1956, 0.8024, 0.8902], ["O", 0.6712, 0.9084, 0.7978], ["O", 0.519, 0.3346, 0.6951], ["Zn", 0.9702, 0.3025, 0.7322], ["O", 0.7014, 0.2947, 0.8057], ["O", 0.1115, 0.8896, 0.9083], ["O", 0.8053, 0.826, 0.7434], ["O", 0.7312, 0.4995, 0.8573], ["O", 0.8512, 0.003, 0.6905], ["O", 0.484, 0.3564, 0.7877], ["O", 0.2667, 0.7309, 0.9153], ["O", 0.4679, 0.8379, 0.692], ["Zn", 0.7399, 0.6318, 0.824], ["Al", 0.8842, 0.6557, 0.8757], ["Zn", 0.3569, 0.3694, 0.8159], ["Al", 0.6568, 0.9983, 0.9435], ["Al", 0.7651, 0.9521, 0.7617], ["Al", 0.1827, 0.7343, 0.7293], ["O", 0.1839, 0.728, 0.812], ["O", 0.3189, 0.5142, 0.6909], ["Zn", 0.1805, 0.5493, 0.8246], ["Zn", 0.6876, 0.5205, 0.9407], ["Al", 0.4896, 0.7118, 0.6695], ["O", 0.8653, 0.6627, 0.646], ["Al", 0.8337, 0.3233, 0.6686], ["O", 0.003, 0.9641, 0.9613], ["O", 0.3168, 0.6594, 0.9636], ["O", 0.8404, 0.4627, 0.6933]]}, "definitions": "The barrier for holes is the channel's valence edge less the insulator's, and that for electrons is the insulator's conduction edge less the channel's. By our own rule, the glass's valence edge passes over one filled level for every 20 anions, which in oxides usually puts it 0.2 to 0.7 eV under the highest, and with nitrogen can put it further. Its conduction edge passes over up to as many empty levels that are spread over fewer than ten atoms.", "run_times": ["r²SCAN and HSE06 on the channel's crystal (8 atoms): 8 s on 16 vCPUs (Intel Xeon).", "melt, quench and vibrations of the glass with PET-MAD, 6 runs (127 atoms): 2,725 to 2,866 s each on 4 vCPUs (AMD EPYC).", "r²SCAN relaxation of the glass in the DFT code, 6 runs (127 atoms): 168 to 658 s each on 16 vCPUs (AMD EPYC, Intel Xeon).", "levels of the glass in the DFT code, once with HSE06 and twice with dielectric-dependent PBE0, 6 runs (127 atoms): 252 to 1,050 s each on 16 vCPUs (AMD EPYC, Intel Xeon).", "melt and quench of the insulator on the channel with PET-MAD, 10 runs (300 atoms): 1,037 to 1,788 s each on 16 vCPUs (AMD EPYC, Intel Xeon).", "r²SCAN relaxation of the stack in the DFT code, 10 runs (396 atoms): 313 to 825 s each on 16 vCPUs (Intel Xeon)."]}